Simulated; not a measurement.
{"formula": "CsTbS2", "space_group": "R-3m", "property": "infrared spectrum", "method": {"name": "r²SCAN+rVV10, from the harmonic vibrations at Γ and the Born charges, with the response to a field in r²SCAN", "program": "our DFT code", "known_error": "In our tests of r²SCAN on 200 measured infrared and Raman lines of 41 crystals, half of the frequencies were within 1.6% and nine in ten within 7%, soft ones worst, but no intensity was compared with a measurement; none of those tests used our PAW files with 4f in the core."}, "notes": ["By symmetry, the optical modes are A1g + Eg, seen in Raman spectra alone; and 2A2u + 2Eu, seen in infrared spectra alone.", "Only a few kinds of bond are examined in naming a mode's motion, so it may also stretch others.", "The lines are at their harmonic, transverse frequencies. Stability away from Γ wasn't calculated. Intensities are areas, averaged over directions and for a mole of the formula as it's written. A relative one has the largest as 100, and is null where symmetry forbids the line. Brackets give the direction of the field that is absorbed. Only the main shares of the kinetic energy are given.", "The remaining notes are on the crystal's structure and ground state.", "Tb is calculated as trivalent, with its 4f electrons held in the core, so their moment and levels are left out. Its PAW file is pslibrary's, regenerated with an added f projector that was set by agreement with VASP.", "The gap in r²SCAN+rVV10 is usually too narrow, but the 4f levels that are left out, above all Pr's and Tb's, can really lie inside a wide gap, and make the real one narrower still."], "structure": {"cell": {"a": 4.073, "c": 24.077}, "sites": [["Cs", "3a", 0, 0, 0], ["Tb", "3b", 0, 0, 0.5], ["S", "6c", 0, 0, 0.2279]], "relaxed_in": "r²SCAN+rVV10", "starting_structure": "a calculated one from the Materials Project"}, "values": {"infrared_active_lines": 4, "strongest_line_cm-1": 172, "its_intensity_km_per_mol": 1131, "total_intensity_km_per_mol": 1462, "highest_polar_longitudinal_frequency_cm-1": 292, "lines": [{"frequency_cm-1": 59, "symmetry": "Eu (⊥ c)", "relative_intensity": 0, "raman_active": false, "kinetic_energy": "Cs 62%, Tb 34%"}, {"frequency_cm-1": 107, "symmetry": "A2u (∥ c)", "relative_intensity": 5, "raman_active": false, "kinetic_energy": "Cs 63%, Tb 25%"}, {"frequency_cm-1": 172, "symmetry": "Eu (⊥ c)", "relative_intensity": 100, "raman_active": false, "kinetic_energy": "S 77%, Tb 22%", "motion": "stretches Tb–S"}, {"frequency_cm-1": 214, "symmetry": "Eg", "relative_intensity": null, "raman_active": true, "kinetic_energy": "S 100%", "motion": "stretches Tb–S"}, {"frequency_cm-1": 235, "symmetry": "A2u (∥ c)", "relative_intensity": 24, "raman_active": false, "kinetic_energy": "S 70%, Tb 30%", "motion": "stretches Tb–S"}, {"frequency_cm-1": 278, "symmetry": "A1g", "relative_intensity": null, "raman_active": true, "kinetic_energy": "S 100%"}]}, "ground_state": {"method": "r²SCAN+rVV10", "program": "our DFT code", "energy_above_hull_meV_per_atom": 0, "magnetic_order_without_4f_moments": "none"}, "notes_on_the_results": {"notes": ["The Born charges, as means over directions and each element's atoms, are 1.44 for Cs, 3.56 for Tb and −2.50 for S. A line's dipole needn't follow from the mean Born charges, since their principal values run from 1.09 to 2.14 for Cs and from 2.08 to 4.31 for Tb."]}, "run_times": {"this_property": ["Our DFT code, r²SCAN+rVV10 finite-difference Γ-point phonons with their ground state (4 atoms, 196 k-points): 51 s on 16 vCPUs (AMD EPYC).", "Our DFT code, r²SCAN DFPT permittivity and Born charges with their ground state (4 atoms, 196 k-points, 256-point k-mesh for the field's response in a reduced basis, 672-point k-mesh for the sum of the electric susceptibility): 2.7 min on 4 vCPUs (Intel Xeon).", "Together these used 24 vCPU-minutes."]}}